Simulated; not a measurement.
{"formula": "KTl2AgF8", "space_group": "Pmmm", "property": "electric field gradients and quadrupole couplings", "method": {"name": "r²SCAN", "program": "dft", "known_error": "In our tests on 74 crystals, 83 quadrupole couplings of various elements lay typically 10% from the measured ones, and within 25% four times in five, though small ones can be far off."}, "notes": ["The gradients are for atoms at rest. Vzz is the tensor's principal value of largest size. A coupling is the size of eQVzz/h, for the isotope's tabulated quadrupole moment Q (Stone, IAEA, INDC(NDS)-0833, 2021). A site's number counts its element's sites in the structure's order.", "Spin–orbit coupling is left out, which can move the gradients at and beside Tl. In our tests it moved some heavy elements' by next to nothing, and Bi's in Bi₂Se₃ by over half.", "We haven't compared a gradient at Tl with measurement, so the known error doesn't cover it.", "The remaining notes are on the crystal's structure and ground state.", "r²SCAN puts Cu's and Ag's filled d levels too high, so such a compound's gap is typically 1 to 2 eV too narrow, and can close.", "With spin–orbit coupling a gap in r²SCAN is usually too narrow, so it needn't be nearer the real one than the gap without."], "caution": "Some of these results are doubtful; see the notes after them.", "values": {"sites": {"K": {"Vzz_1e21_V_per_m2": -2.96, "asymmetry": 0.08, "Vzz_axis": "along b", "isotope": "39K", "quadrupole_coupling_size_MHz": 4.32, "highest_NQR_line_MHz": 2.16}, "Tl": {"Vzz_1e21_V_per_m2": 3.85, "asymmetry": 0.12}, "Ag": {"Vzz_1e21_V_per_m2": -4.32, "asymmetry": 0.04}, "F1": {"Vzz_1e21_V_per_m2": 8.84, "asymmetry": 0.85}, "F2": {"Vzz_1e21_V_per_m2": -7.55, "asymmetry": 0.64}, "F3": {"Vzz_1e21_V_per_m2": -8.06, "asymmetry": 0.84}}}, "structure": {"cell": {"a": 3.806, "b": 6.03, "c": 7.589}, "sites": [["K", "1a", 0, 0, 0], ["Tl", "2t", 0.5, 0.5, 0.252], ["Ag", "1c", 0, 0, 0.5], ["F", "2o", 0.5, 0.2921, 0], ["F", "2p", 0.5, 0.2839, 0.5], ["F", "4u", 0, 0.2882, 0.2559]], "relaxed_in": "r²SCAN", "starting_structure": "a calculated one from the Alexandria database"}, "ground_state": {"method": "r²SCAN", "program": "dft", "energy_above_hull_meV_per_atom": 38, "magnetic_order": "none"}, "notes_on_the_results": {"notes": ["Where the asymmetry is near 1, Vzz's sign and axis say little.", "The remaining notes are on the crystal's structure and ground state.", "The crystal's relaxation began in space group P-1 with 12 atoms in the primitive cell, and ended within 0.03 Å of the higher symmetry of space group Pmmm."]}, "run_times": {"this_property": ["r²SCAN single point with electric field gradients (12 atoms, 216 k-points): 9 s on 16 vCPUs (Intel Xeon)."]}}